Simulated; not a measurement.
{"film": "RuAl", "face": "RuAl(100)", "precursor": "Ru(chd)(CO)3", "co_reactants": ["AlH(CH3)2"], "abbreviations": {"chd": "1,3-cyclohexadiene, C6H8", "C6H6": "benzene, C6H6"}, "about": "A calculated cycle of thermal atomic layer deposition (ALD), in growth on one face of the film itself, so it says nothing of nucleation on another material. Its values are calculated, and use a measurement only where they say so. The precursor and the process may never have been tried, and volatility wasn't calculated. * marks an adsorbed species, (g) a gas and (s) a solid. Formulas show which atoms are joined, and no multiple bonds.", "caveat": "In rev-vdW-DF2's tests of this slab with Cl, CO and an adatom, a finer k-mesh than the energies' moved an energy of adsorption by up to 0.02 eV (0.9%), a wider cell (where the site was the same) by 0.02 eV (0.9%), and more held layers by 0.02 eV (1.2%), where the percentages are of those energies' mean size.", "series": ["Thermal ALD on RuAl(100) with AlH(CH3)2, in which the metal's precursor changes", "Thermal ALD on RuAl(100) from Ru(chd)(CO)3, in which the co-reactant changes", "Thermal ALD from Ru(chd)(CO)3 and AlH(CH3)2, in which the film or its face changes"], "conditions": "Ru(chd)(CO)3 at 10 Pa for 2 s, then AlH(CH3)2 at 100 Pa for 10 s, each followed by 5 s in vacuum. Single AlH(CH3)2 units are in equilibrium with larger molecules, which are taken to land as such units with no barrier.", "method": {"slab": "The slab was cut from the crystal at rev-vdW-DF2's lattice (a = 2.993 Å), and is 8.8 Å thick, with its lowest 57% of atoms held and Al outermost. In rev-vdW-DF2 it had the lowest surface energy of 8 endings of 5 low-index faces that aren't polar, each in its smallest cell, at chemical potentials midway between those of the film's equilibria with its two neighbouring solids.", "dft": "Plane-wave PAW DFT in our DFT code. Each adsorbed fragment and each step was calculated alone on a slab about 11 to 14 Å wide. Learned potentials proposed poses and paths, and rev-vdW-DF2 gave the structures and the adsorbates' harmonic vibrations. r²SCAN+rVV10, optB88-vdW and RPBE are single points on those. optB88-vdW is close kin to rev-vdW-DF2, so their agreement shows little. RPBE has no dispersion, and can leave a molecule unbound on those structures, which acts as a false barrier to its landing, so its kinetics means little for bulky precursors.", "network": "The steps were listed by rule: the loss of each ligand, the scissions of small fragments, chosen transfers of H and of ligands, and the ways to volatile products. A step outside that list may be faster. A metal complex or silane that any of our cycles doses is taken only in the pose in which it lands, even where a step makes it on the face. Some have a form that is lower by 0.2 to about 2 eV, so such a step can be far too slow. A larger ligand breaks down only by the one or two routes that a rough search with the learned potential PET-MAD found easiest, and takes H in one order. That choice matters: for one Ru precursor, adding other cycles' carbon fragments cut the growth 7 to 600 times, and the precursor's own deposition thousands of times. The co-reactant by itself runs on all this cycle's steps, which depend on the precursor's ligands, so its own deposit, and whether growth counts as self-limited, can differ greatly between cycles on one face.", "rates": "Harmonic transition-state theory, on the adsorbates' own modes less a saddle's lowest, with those under 50 cm⁻¹ raised to that, and ideal gases with their full entropy. There's no tunnelling, and equivalent paths count once. Diffusion and a molecule's landing in its adsorbed state are assumed to have no barrier. An atom joins or leaves a solid, with no barrier, as a bare adatom. On a flat face a lone one usually lies well above the solid, so the last ligand may leave more easily at a real step or island. A metal atom can also do so with one of the face's O, as at a kink, and in a further run with one halogen. Either can give etching, which may or may not be real. Where DFT's layers of a compound film's own elements, or of Al or Zn, gather into islands, atoms also pass straight between those and the solids, which can speed etching as well as growth, though a step's values are a lone adatom's. Other atoms first have to leave theirs.", "simulation": "Our own mean-field rate equations, with 15 sites a nm² and nothing fitted to measurements, ran from the clean face for up to 100 cycles. Residues can go on building up for thousands, so even a growth that isn't marked as still changing may later fall, or stop. By-products never return, one with a metal, Si or B but no C or H leaves no faster than its vapour pressure in that functional allows (where it isn't also a reactant, and the calculated solids and 100 Pa of O2 can make it up; RPBE's is often many powers of ten above the others', and can give false etching), and the face keeps its structure. In a cycle, residues stay on top and block the face, and a solid that their chemical potentials favour is only noted. The precursor was also run by itself, on the steps that all its cycles on this face share, and once more with its metal's carbides, nitrides, oxides and phosphides free to grow and one atomic layer of the film within reach. Any carbon of its own can also become graphite, with no barrier, in a third such run, and in no other. In those three its own O, and its N except on a nitride, are crowded as its other fragments are. No other solid has a surface of its own, so the model can miss the growth of an oxide that ends a real window. The cycles ended sooner only where they repeated exactly, or were very slow to integrate. Any others are marked as still changing if their deposit varied by over 5% plus 0.005 atoms a nm² in the last 30, unless they swing. A swing's mean can depend on the time steps. The metal and each calculated compound of the film's two elements can grow, with no barrier to nucleation or to mixing, though a bare metal atom reaches a compound only through its pure solid, and one atomic layer of the earlier film can react in each cycle, or in the whole of a reactant's run by itself. Many windows rest on that depth. Bare foreign adatoms that are under 1e-20 a site name no solid, unless the face also holds islands of them, or bare carbon chains.", "crowding": "A fragment's binding weakens as in DFT's layers of it, or of one with the same two or more atoms other than H, and steeply beyond the densest, which a small cell can make too sharp for a large ligand. Any other, and NH3, is raised by the layer's spreading pressure times its van der Waals footprint, and if it's volatile by at most its binding. Any attraction in DFT's layers is left out, unless single atoms gather into islands. A gas with a calculated vapour pressure counts as volatile above 1e-4 Pa, a sharp switch that can itself start or stop the growth. Only this cycle's own layers lend their curves, so another cycle on this face may crowd the same fragment differently. A molecule that may lie on top of the layer takes almost no room, so one that evaporates slowly can pile up past a layer. A metal complex's saddle is raised as its reactants are, and any other by the mean of its two sides. There are no hydrogen bonds between unlike species, so NH3 and H2O are hindered too much. In 5678 of our rev-vdW-DF2 calculations of a fragment or a saddle in a layer of another, made after this rule was chosen, the mean rise was 0.52 eV, and 0.80 eV by this rule, whose mean error was 0.50 eV (77% of the rises' mean size). 40% of those layers were of O, CO, Cl or F, and 75% on pure metals. A full layer can jam, since a step's products need their whole size in it, which can give a false lack of growth. Growth can be very sensitive to those sizes: making one residue 7% smaller cut one cycle's a hundredfold, and giving fragments that differ only in H their own sizes, in place of one, moved some onsets by over 200 K, in several functionals alike. The model also assumes that H crowds only H, that bare metal atoms crowd only each other, that a co-reactant's own O, N, halogen, Si, B, Al or Zn species crowd only each other (but for O beside a halide or oxide precursor), and that all the rest crowd each other. In DFT's layers those groups do crowd each other. The assumption stands in for a real layer's defects and for reactions on top of it, so the groups' amounts can add up to more than a real face holds. One further run has a single group. Where a layer was calculated in two cells, and its lone fragment binds more strongly in the wider one than in the narrower, that gain is left out, as is any smaller repulsion."}, "checks_against_measurements": ["This model missed our pass mark against published processes (70% of each outcome right, and temperatures within 50 K, better than guessing their median and 75% in order). So did an earlier version, whose cases guided its changes. It ran at its own doses, on flat faces, and is fitted to no case, but wasn't built blind to any. Growth counted, self-limited or not, at any temperature that the paper tried, unless one foreign solid stayed favoured. The figures are rev-vdW-DF2's. Its new cases are too few for a pass. Of 6 processes that grew the metal, it grew it in 3, but all of those are just old cases with one more dose. In 6 that grew an oxide or a nitride, it grew no metal, but nothing else either. For 7 precursors, its temperatures of decomposition were a mean 219 K from the published ones (42% of the absolute temperature; +162 K with its sign), or 120 K (23%; +40 K) if their carbon can become graphite, against 85 K for guessing their median. Many of the published ones are only upper bounds, and one is disputed. On the old cases, which are no test of the changes, it grew the metal in 19 of the 24 that did (RPBE in 4, and rev-vdW-DF2 in 2 if every adsorbate crowds every other), and wrongly in 3 of the 11 that didn't. It was off by 78 K (16%; +58 K) in 18 lowest reported temperatures of growth, against 47 K for guessing, and by 267 K (50%; +255 K) in 8 of decomposition, or 126 K (24%; +37 K) with graphite, against 86 K. Temperatures outside 50 to 650 °C count as those ends, and without graphite 9 of the 15 precursors didn't decompose below 650 °C. Most of the processes that grew the metal burn the ligands of Ru, Rh or Ir, and none confirms the model's growth from a chloride, or of a silicide or an aluminide.", "Against the tabulated enthalpies of 26 whole reactions of 12 precursors (halides, carbonyls and RuO₄), for each molecule of precursor, the mean absolute error was 1.57 eV (47% of the mean size) in rev-vdW-DF2, 1.59 (47%) in r²SCAN+rVV10, 1.94 (57%) in optB88-vdW and 1.76 (52%) in RPBE. Every one was too far uphill in every method, so the methods' spread doesn't show this error. VASP repeated three of them in all but RPBE, and was a further 0.05 to 0.36 eV uphill (2% to 13% of the error). In rev-vdW-DF2, 93 differences between them of over 0.3 eV (5.1 on average) were 15% off, and 95% had the right sign. So rev-vdW-DF2 missed our pass mark (0.5 eV and 15%). For 3 that burn two precursors' ligands, the mean absolute error was 5.53 eV (8.9% of the mean size) in rev-vdW-DF2, 4.46 (7.1%) in r²SCAN+rVV10, 5.67 (9.1%) in optB88-vdW and 4.88 (7.8%) in RPBE. So rev-vdW-DF2 missed our pass mark (the same).", "Against 15 barriers of small molecules on Ru, Rh, Ir and NiAl, derived from measurements (three are those of functionals that match molecular beams, one of them RPBE), the mean absolute error was 0.41 eV (46% of the mean size) in rev-vdW-DF2, 0.50 (55%) in r²SCAN+rVV10, 0.35 (39%) in optB88-vdW and 0.16 (18%) in RPBE. On average rev-vdW-DF2 put the 7 from the gas 0.56 eV (77%) too low, the 5 splittings on the surface 0.29 eV (31%) too low and the 3 recombinations 0.28 eV (22%) too high. In rev-vdW-DF2, 29 differences between them of over 0.2 eV (0.87 on average) were 58% off, and 86% had the right sign. So rev-vdW-DF2 missed our pass mark (0.2 eV and 25%, with differences under 50% off and 85% right in sign). RPBE met it. Trends between faces are barely tested. No measured case had a halogen, a precursor or a large ligand, or was on Mo or a silicide.", "Against 9 binding energies of H, O and small molecules on Ru, Rh and Ir, derived from measurements, the mean absolute error was 0.33 eV (29% of the mean size) in rev-vdW-DF2, 0.49 (43%) in r²SCAN+rVV10, 0.33 (29%) in optB88-vdW and 0.29 (25%) in RPBE. In rev-vdW-DF2, all of them were too strong. RPBE's error is mostly that of NH₃ and two alkanes, which it binds too weakly or not at all. In rev-vdW-DF2, 7 differences between them of over 0.2 eV (0.61 on average) were 25% off, and 100% had the right sign. So rev-vdW-DF2 missed our pass mark (0.2 eV and 25%, with differences under 50% off and 85% right in sign). Trends between faces are barely tested. No measured case had a halogen, a precursor or a large ligand, or was on Mo or a compound."], "this_network": {"fragments": 77, "steps": {"with a saddle": 99, "with no saddle on their lowest proposed path": 2, "with an estimated top": 4}, "layers": 14}, "how_steps_are_given": "Each functional's list is the reaction energy and the barrier (electronic, in eV), and log10 of the rate constant per second at 200, 300 and 400 °C. All are for the bare face, and count from reactants that lie apart, so crowding changes them. A rate is the constant times each reactant's coverage, and a landing's is for one site at its dose's pressure. The bonds and the prefactor are rev-vdW-DF2's, and the prefactor goes with the electronic barrier at 300 °C. The lists of fastest steps rank only scissions, chosen transfers and desorption, and not additions or most other reverse steps, which may be faster.", "cycle": {"simulation": "rev-vdW-DF2's at 400 °C", "outcome": "unlimited growth, off the film's composition, with solid Al2O3 favoured; the co-reactant by itself, from the clean face, goes on depositing its own metal", "its last cycle's balance for each Ru atom, to two figures, without traces but with side reactions, which an endless supply of gas can make huge": "Ru(chd)(CO)3(g) + 1600 [AlH(CH3)2]2(g) + 0.3 [AlH(CH3)2]3(g) + 83000 AlH(CH3)2(g) → 0.1 Ru4Al13(s) + 0.57 RuAl6(s) + 10000 Al(s) + 48000 Al(CH3)3(g) + 28000 AlH2(CH3)(g) + 2 AlH3(g) + 0.29 chd(g) + 0.71 C6H6(g) + 3 CO(g) + 15000 H2(g) + 600 CH3(g) + 250 CH4(g)", "route": "One closed route along that cycle's net flows, for one unit of RuAl6. Others run beside it, so its net reaction needn't be the balance.", "net": {"reaction": "Ru(chd)(CO)3(g) + 3 [AlH(CH3)2]2(g) → RuAl6(s) + chd(g) + 3 CO(g) + 6 CH3(g) + 6 CH4(g)", "electronic energy, and free energy at 200, 300 and 400 °C with each gas at 1 bar, in eV": {"rev-vdW-DF2": [9.23, 1.55, 0.04, -1.43], "r²SCAN+rVV10": [8.21, 0.53, -0.97, -2.45], "optB88-vdW": [9.88, 2.21, 0.7, -0.78], "RPBE": [7.62, -0.05, -1.56, -3.04]}, "agreement": "The functionals disagree on the sign at 300 °C, where they differ by up to 2.26 eV, or 276% of its mean size.", "by_other_methods": {"about": "Enthalpy at 298 K, partly from measurement. The gases and the solid's free atoms are in each method, in Gaussians, with rev-vdW-DF2's vibrations. The atoms condense by their elements' measured enthalpies of sublimation (CRC Handbook, 2000), and a compound forms from its elements in rev-vdW-DF2. It has no spin–orbit coupling, whose lowering of a heavy atom would put deposition further downhill. No rate or simulation uses it. Against the tabulated enthalpies of 12 reductions of gaseous halides and oxides by H₂, the mean absolute error was 0.46 eV (20% of the mean size) in ωB97M-V, 0.55 (23%) in ωB97M(2) and 0.35 (15%) in CCSD(T). So ωB97M-V missed our pass mark (0.5 eV and 15%). On the 26 reactions by which the slabs' methods were checked, the mean absolute error was 0.72 eV (21% of the mean size) in ωB97M-V, 0.85 (25%) in ωB97M(2) and 0.32 (9.4%) in CCSD(T). On the 3 that burn ligands, the mean absolute error was 1.68 eV (2.7% of the mean size) in ωB97M-V, 1.68 (2.7%) in ωB97M(2) and 0.32 (2.1%) in CCSD(T) (on the 1 that gave a value). No scored case had Rh or Ir.", "enthalpy_at_25_°C_eV": {"CCSD(T)": 8.1, "ωB97M-V": 8.31, "ωB97M(2)": 9.11}}}, "doses": [{"dose": "Ru(chd)(CO)3", "sum": "Ru(chd)(CO)3(g) → Ru(CO)2* + chd(g) + CO(g)", "steps": [{"step": "Ru(chd)(CO)3(g) → Ru(chd)(CO)3*", "rev-vdW-DF2": [-1.51, 0.0, 3.7, 3.7, 3.6], "r²SCAN+rVV10": [-1.51, 0.0, 3.7, 3.7, 3.6], "optB88-vdW": [-1.68, 0.0, 3.7, 3.7, 3.6], "RPBE": [0.05, 0.05, -3.4, -3.2, -3.1]}, {"step": "Ru(chd)(CO)3* → Ru(chd)(CO)2* + CO*", "note": "Its top is the highest of several saddles.", "rev-vdW-DF2": [-1.05, 0.59, 5.8, 6.8, 7.6], "r²SCAN+rVV10": [-1.01, 0.61, 5.6, 6.6, 7.4], "optB88-vdW": [-0.98, 0.63, 5.4, 6.5, 7.3], "RPBE": [-1.18, 0.87, 2.8, 4.4, 5.5], "bonds_at_the_saddle": "Ru–C 2.83 Å", "log10_prefactor": 12.0}, {"step": "Ru(chd)(CO)2* → Ru(CO)2* + chd*", "note": "Its lowest proposed path had no saddle. Any further barrier is the height of a pose on that path over the lowest one.", "rev-vdW-DF2": [-0.31, 0.77, 6.3, 7.7, 8.7], "r²SCAN+rVV10": [-0.04, 0.98, 4.0, 5.8, 7.0], "optB88-vdW": [-0.43, 0.62, 7.9, 8.9, 9.7], "RPBE": [-0.56, 0.61, 8.0, 9.1, 9.8], "log10_prefactor": 14.4}, {"step": "chd* → chd(g)", "rev-vdW-DF2": [1.75, 1.75, -0.1, 3.1, 5.3], "r²SCAN+rVV10": [1.69, 1.69, 0.6, 3.7, 5.8], "optB88-vdW": [1.82, 1.82, -0.8, 2.5, 4.8], "RPBE": [0.72, 0.72, 10.9, 12.2, 13.0], "log10_prefactor": 18.5}, {"step": "CO* → CO(g)", "rev-vdW-DF2": [0.86, 0.86, 6.8, 8.2, 9.2], "r²SCAN+rVV10": [0.86, 0.86, 6.7, 8.2, 9.1], "optB88-vdW": [0.88, 0.88, 6.6, 8.0, 9.0], "RPBE": [0.59, 0.59, 9.6, 10.5, 11.1], "log10_prefactor": 15.7}]}, {"dose": "AlH(CH3)2", "sum": "3 [AlH(CH3)2]2(g) + Ru(CO)2* → RuAl6(s) + 2 CO(g) + 6 CH3(g) + 6 CH4(g)", "steps": [{"step": "[AlH(CH3)2]2(g) → 2 AlH(CH3)2*", "times": "3", "rev-vdW-DF2": [-2.43, 0.0, 4.8, 4.4, 2.9], "r²SCAN+rVV10": [-2.72, 0.0, 4.9, 4.8, 4.2], "optB88-vdW": [-2.37, 0.0, 4.8, 4.5, 3.1], "RPBE": [-1.2, 0.0, 4.7, 3.1, 1.5]}, {"step": "AlH(CH3)2* → Al(CH3)2* + H*", "times": "6", "rev-vdW-DF2": [0.85, 1.08, 2.9, 4.8, 6.2], "r²SCAN+rVV10": [1.06, 1.28, 0.8, 3.1, 4.7], "optB88-vdW": [0.81, 1.05, 3.2, 5.1, 6.4], "RPBE": [0.76, 1.0, 3.8, 5.6, 6.8], "bonds_at_the_saddle": "Al–H 3.69 Å", "log10_prefactor": 14.3}, {"step": "Ru(CO)2* → Ru(CO)* + CO*", "rev-vdW-DF2": [1.45, 2.0, -8.7, -5.1, -2.5], "r²SCAN+rVV10": [1.65, 2.22, -11.1, -7.0, -4.2], "optB88-vdW": [1.36, 1.98, -8.6, -5.0, -2.4], "RPBE": [1.35, 2.21, -11.0, -7.0, -4.1], "bonds_at_the_saddle": "Ru–C 3.40 Å", "log10_prefactor": 12.5}, {"step": "Al(CH3)2* → Al(CH3)* + CH3*", "times": "6", "rev-vdW-DF2": [0.34, 0.6, 6.4, 7.4, 8.2], "r²SCAN+rVV10": [0.66, 0.93, 2.8, 4.5, 5.7], "optB88-vdW": [0.33, 0.55, 6.9, 7.9, 8.6], "RPBE": [0.27, 0.68, 5.5, 6.7, 7.6], "bonds_at_the_saddle": "Al–C 3.56 Å", "log10_prefactor": 12.7}, {"step": "Ru(CO)* → Ru* + CO*", "rev-vdW-DF2": [1.42, 1.91, -8.1, -4.6, -2.2], "r²SCAN+rVV10": [1.49, 1.99, -9.0, -5.4, -2.8], "optB88-vdW": [1.35, 1.91, -8.1, -4.6, -2.2], "RPBE": [1.37, 2.17, -10.9, -7.0, -4.2], "bonds_at_the_saddle": "Ru–C 3.42 Å", "log10_prefactor": 12.2}, {"step": "Al(CH3)* → Al* + CH3*", "times": "6", "rev-vdW-DF2": [-0.21, 0.18, 10.7, 11.0, 11.3], "r²SCAN+rVV10": [-0.04, 0.4, 8.4, 9.1, 9.6], "optB88-vdW": [-0.28, 0.11, 11.5, 11.7, 11.8], "RPBE": [-0.32, 0.21, 10.4, 10.8, 11.1], "bonds_at_the_saddle": "Al–C 2.97 Å", "log10_prefactor": 12.7}, {"step": "CO* → CO(g)", "times": "2", "values": "as above"}, {"step": "CH3* + H* → CH4*", "times": "6", "rev-vdW-DF2": [-0.03, 1.46, -2.7, -0.1, 1.9], "r²SCAN+rVV10": [-0.25, 1.28, -0.8, 1.5, 3.2], "optB88-vdW": [0.07, 1.63, -4.5, -1.5, 0.6], "RPBE": [-0.14, 1.6, -4.2, -1.3, 0.8], "bonds_at_the_saddle": "C–H 1.52 Å", "log10_prefactor": 12.8}, {"step": "CH3* → CH3(g)", "times": "6", "rev-vdW-DF2": [2.35, 2.35, -8.4, -4.3, -1.4], "r²SCAN+rVV10": [2.12, 2.12, -5.9, -2.2, 0.3], "optB88-vdW": [2.38, 2.38, -8.7, -4.5, -1.6], "RPBE": [2.03, 2.03, -5.0, -1.5, 1.0], "log10_prefactor": 16.4}, {"step": "CH4* → CH4(g)", "times": "6", "rev-vdW-DF2": [0.12, 0.12, 11.4, 11.5, 11.4], "r²SCAN+rVV10": [0.13, 0.13, 11.3, 11.4, 11.4], "optB88-vdW": [0.15, 0.15, 11.1, 11.2, 11.2], "RPBE": [-0.04, 0.0, 13.0, 12.8, 12.6], "log10_prefactor": 12.5}, {"step": "Ru* → Ru(s)", "reaction_energy_eV": {"rev-vdW-DF2": -1.54, "r²SCAN+rVV10": -1.83, "optB88-vdW": -1.37, "RPBE": -1.11}}, {"step": "4/13 Ru(s) + Al* → 1/13 Ru4Al13(s)", "times": "13/4", "reaction_energy_eV": {"rev-vdW-DF2": -1.43, "r²SCAN+rVV10": -1.78, "optB88-vdW": -1.38, "RPBE": -1.39}}, {"step": "1/11 Ru4Al13(s) + Al* → 4/11 RuAl6(s)", "times": "11/4", "reaction_energy_eV": {"rev-vdW-DF2": -0.8, "r²SCAN+rVV10": -1.06, "optB88-vdW": -0.71, "RPBE": -0.76}}]}]}, "competing_reactions": {"fastest_steps_of_each_reactant_and_ligand": {"Ru(chd)(CO)3*": [{"step": "Ru(chd)(CO)3* → Ru(chd)(CO)2* + CO*", "values": "as above"}, {"step": "Ru(chd)(CO)3* → Ru(cyclo[CH2CHCHCHCHCH])(CO)3* + H*", "rev-vdW-DF2": [-0.2, 0.97, 5.1, 6.7, 7.8], "r²SCAN+rVV10": [0.09, 1.05, 4.3, 6.0, 7.2], "optB88-vdW": [-0.24, 0.98, 5.0, 6.6, 7.7], "RPBE": [-0.09, 0.93, 5.5, 7.0, 8.1], "bonds_at_the_saddle": "C–H 1.65 Å", "log10_prefactor": 15.2}, {"step": "Ru(chd)(CO)3* → Ru(chd)(CO)3(g)", "rev-vdW-DF2": [1.51, 1.51, 3.4, 6.2, 8.1], "r²SCAN+rVV10": [1.51, 1.51, 3.4, 6.2, 8.1], "optB88-vdW": [1.68, 1.68, 1.6, 4.7, 6.8], "RPBE": [-0.05, 0.0, 13.0, 13.1, 13.1], "log10_prefactor": 19.5}], "AlH(CH3)2*": [{"step": "AlH(CH3)2* → AlH(CH3)* + CH3*", "rev-vdW-DF2": [0.5, 0.67, 5.5, 6.7, 7.5], "r²SCAN+rVV10": [0.72, 0.81, 4.0, 5.4, 6.5], "optB88-vdW": [0.45, 0.65, 5.6, 6.8, 7.6], "RPBE": [0.34, 0.69, 5.3, 6.5, 7.4], "bonds_at_the_saddle": "Al–C 2.68 Å", "log10_prefactor": 12.5}, {"step": "AlH(CH3)2* → Al(CH3)2* + H*", "values": "as above"}, {"step": "AlH(CH3)2* → AlH(CH3)2(g)", "rev-vdW-DF2": [1.99, 1.99, -1.8, 1.7, 4.1], "r²SCAN+rVV10": [2.23, 2.23, -4.4, -0.4, 2.3], "optB88-vdW": [1.97, 1.97, -1.6, 1.9, 4.3], "RPBE": [1.28, 1.28, 5.8, 8.0, 9.5], "log10_prefactor": 19.2}], "chd*": [{"step": "chd* → cyclo[CH2CHCHCHCHCH]* + H*", "rev-vdW-DF2": [0.14, 1.09, 3.0, 4.9, 6.2], "r²SCAN+rVV10": [0.38, 1.2, 1.8, 3.9, 5.4], "optB88-vdW": [0.06, 1.07, 3.3, 5.1, 6.4], "RPBE": [0.17, 1.1, 2.9, 4.8, 6.1], "bonds_at_the_saddle": "C–H 1.85 Å", "log10_prefactor": 14.5}, {"step": "chd* → chd(g)", "values": "as above"}], "CO*": [{"step": "CO* → CO(g)", "values": "as above"}, {"step": "CO* → C* + O*", "rev-vdW-DF2": [-0.47, 0.68, 4.5, 5.7, 6.5], "r²SCAN+rVV10": [-0.29, 0.87, 2.5, 4.0, 5.1], "optB88-vdW": [-0.59, 0.61, 5.3, 6.3, 7.0], "RPBE": [-0.27, 1.0, 1.1, 2.9, 4.1], "bonds_at_the_saddle": "C–O 2.13 Å", "log10_prefactor": 11.7}], "CH3*": [{"step": "CH3* → CH2* + H*", "rev-vdW-DF2": [0.78, 1.94, -7.1, -3.8, -1.4], "r²SCAN+rVV10": [1.02, 2.0, -7.7, -4.3, -1.8], "optB88-vdW": [0.7, 2.04, -8.2, -4.7, -2.2], "RPBE": [0.83, 2.09, -8.7, -5.1, -2.5], "bonds_at_the_saddle": "C–H 1.45 Å", "log10_prefactor": 13.3}, {"step": "CH3* → CH3(g)", "values": "as above"}]}, "the_precursor_alone": {"about": "One dose and purge of the precursor on the clean face at 400 °C, in rev-vdW-DF2's simulation.", "gases_given_off_less_taken_up_per_nm2": {"Ru(chd)(CO)3(g)": -3.6, "CO(g)": 3.3, "C6H6(g)": 3.0, "H2(g)": 2.4, "chd(g)": 0.58, "CH3(g)": 0.29, "CH4(g)": 0.043}, "left_on_each_nm2": {"Ru(CO)2*": 3.5, "O*": 0.37, "Ru(CO)*": 0.069}, "one_of_its_routes": "Ru(chd)(CO)3(g) → Ru(CO)2* + C6H6(g) + CO(g) + H2(g)", "steps": [{"step": "Ru(chd)(CO)3(g) → Ru(chd)(CO)3*", "values": "as above"}, {"step": "Ru(chd)(CO)3* → Ru(cyclo[CH2CHCHCHCHCH])(CO)3* + H*", "values": "as above"}, {"step": "Ru(cyclo[CH2CHCHCHCHCH])(CO)3* → Ru(CO)3* + cyclo[CH2CHCHCHCHCH]*", "rev-vdW-DF2": [-1.98, 0.07, 12.1, 12.3, 12.4], "r²SCAN+rVV10": [-1.94, 0.07, 12.1, 12.3, 12.4], "optB88-vdW": [-1.98, 0.06, 12.2, 12.3, 12.4], "RPBE": [-2.31, 0.02, 12.6, 12.7, 12.7], "bonds_at_the_saddle": "Ru–C 2.73 Å", "log10_prefactor": 12.9}, {"step": "cyclo[CH2CHCHCHCHCH]* → C6H6* + H*", "rev-vdW-DF2": [-0.07, 0.96, 4.8, 6.6, 7.8], "r²SCAN+rVV10": [-0.02, 0.88, 5.7, 7.2, 8.3], "optB88-vdW": [-0.11, 0.94, 5.0, 6.7, 7.8], "RPBE": [-0.12, 0.84, 6.1, 7.6, 8.6], "bonds_at_the_saddle": "C–H 1.70 Å", "log10_prefactor": 15.0}, {"step": "C6H6* → C6H6(g)", "rev-vdW-DF2": [1.11, 1.11, 5.1, 7.1, 8.5], "r²SCAN+rVV10": [1.0, 1.0, 6.4, 8.2, 9.4], "optB88-vdW": [1.15, 1.15, 4.8, 6.8, 8.3], "RPBE": [0.08, 0.08, 13.0, 13.1, 13.1], "log10_prefactor": 16.9}, {"step": "Ru(CO)3* → Ru(CO)2* + CO*", "rev-vdW-DF2": [0.96, 1.55, -3.7, -0.9, 1.1], "r²SCAN+rVV10": [1.18, 1.76, -6.0, -2.8, -0.6], "optB88-vdW": [0.87, 1.52, -3.4, -0.7, 1.2], "RPBE": [0.83, 1.77, -6.1, -2.9, -0.6], "bonds_at_the_saddle": "Ru–C 3.48 Å", "log10_prefactor": 12.7}, {"step": "CO* → CO(g)", "values": "as above"}, {"step": "2 H* → H2*", "rev-vdW-DF2": [0.34, 1.19, 0.7, 2.8, 4.3], "r²SCAN+rVV10": [0.15, 1.0, 2.8, 4.5, 5.8], "optB88-vdW": [0.44, 1.35, -1.0, 1.4, 3.2], "RPBE": [0.33, 1.31, -0.6, 1.8, 3.5], "bonds_at_the_saddle": "H–H 1.11 Å", "log10_prefactor": 13.3}, {"step": "H2* → H2(g)", "rev-vdW-DF2": [0.05, 0.05, 11.7, 11.7, 11.6], "r²SCAN+rVV10": [0.04, 0.04, 11.8, 11.7, 11.6], "optB88-vdW": [0.06, 0.06, 11.6, 11.6, 11.5], "RPBE": [-0.01, 0.0, 12.3, 12.1, 12.0], "log10_prefactor": 12.1}]}, "by_thermodynamics": {"about": "Each reactant's most favourable overall reaction by itself or with the film, whatever its rate, among the calculated solids and this network's gases, by rev-vdW-DF2's free energy at 300 °C.", "Ru(chd)(CO)3": {"reaction": "2 RuAl(s) + Ru(chd)(CO)3(g) → Al2O3(s) + 3 Ru(s) + 7 C(s) + 2 CH4(g)", "electronic energy, and free energy at 200, 300 and 400 °C with each gas at 1 bar, in eV": {"rev-vdW-DF2": [-11.37, -11.2, -11.16, -11.09], "r²SCAN+rVV10": [-12.07, -11.9, -11.85, -11.79], "optB88-vdW": [-11.87, -11.71, -11.66, -11.59], "RPBE": [-8.23, -8.06, -8.02, -7.95]}, "agreement": "The functionals agree on the sign at 300 °C, where they differ by up to 3.83 eV, or 36% of its mean size."}, "AlH(CH3)2": {"reaction": "2 RuAl(s) + AlH(CH3)2(g) → Ru2Al3(s) + 1/4 C(s) + 7/4 CH4(g)", "electronic energy, and free energy at 200, 300 and 400 °C with each gas at 1 bar, in eV": {"rev-vdW-DF2": [-2.38, -2.33, -2.35, -2.35], "r²SCAN+rVV10": [-2.65, -2.59, -2.61, -2.62], "optB88-vdW": [-2.22, -2.17, -2.18, -2.19], "RPBE": [-2.33, -2.28, -2.3, -2.3]}, "agreement": "The functionals agree on the sign at 300 °C, where they differ by up to 0.43 eV, or 18% of its mean size."}}, "decomposition_in_the_gas": {"method": "Single points in Gaussian bases in our DFT code, on PBE0-D3(BJ) structures, for the single steps that a search with the learned potential OrbMol-v2 found likeliest. Saddles have transition-state theory's rates, and bonds that break without one a ceiling, from rejoining at every collision. The rates are for 10 Pa of the vapour in 100 Pa of N2, and are forward ones alone, so less is lost where the products rejoin. Surfaces, chains and routes of several steps aren't counted, and can be far faster. Against 5 measured rates of silanes' and aluminium alkyls' eliminations at high pressure, the rates were off by a mean factor of 18.1 in ωB97M-V, 19.8 in PBE0-D3(BJ) and 86.0 in r²SCAN-D4. As free-energy barriers, in ωB97M-V, 8 differences between them of over 0.2 eV (0.68 on average) were 29% off, and 100% had the right sign. So ωB97M-V missed our pass mark (tenfold, with differences under 50% off and 85% right in sign). No transition metal's rate was checked, nor the slowing at low pressure. These rates aren't in the simulation.", "Ru(chd)(CO)3": {"fastest_at_400_°C": "Ru(chd)(CO)3 → Ru(chd)(CO)2 + CO", "doubts": ["A cyclic diene can pass its hydrogens to the metal and on to another ligand, or lose them as H2, in several steps, which the total lacks."], "log10 of a ceiling on the calculated channels' forward rate per second at 200, 300 and 400 °C": {"ωB97M-V": [0.9, 4.0, 5.7], "PBE0-D3(BJ)": [-1.1, 2.3, 4.6], "r²SCAN-D4": [-1.6, 1.9, 4.3], "ωB97M(2)": [-0.6, 2.7, 4.9], "CCSD(T)": [0.6, 3.7, 5.6]}}, "AlH(CH3)2": {"fastest_at_400_°C": "AlH(CH3)2 → AlH(CH3) + CH3", "log10 of a ceiling on the calculated channels' forward rate per second at 200, 300 and 400 °C": {"ωB97M-V": [-20.9, -14.0, -9.5], "PBE0-D3(BJ)": [-19.9, -12.5, -7.8], "r²SCAN-D4": [-18.8, -11.5, -6.9], "ωB97M(2)": [-21.1, -13.9, -9.3], "CCSD(T)": [-20.2, -13.2, -8.7]}, "notes_on_the_results": {"doubts": ["The splitting of Al2H2(CH3)4 or Al3H3(CH3)6 isn't counted as decomposition. In ωB97M-V, under 0.1% of the formula units in 10 Pa are single AlH(CH3)2 at 100 °C, and 99.9% at 400 °C. The total lacks their reactions with each other, and the oligomers' own channels."]}}}}, "simulated_growth": {"about": "Simulated every 25 °C. Growth is the metal's atoms a nm² in the last cycle, and counts from 0.15. It's unlimited, as in chemical vapour deposition, if it's over 30 or if a dose of the precursor by itself still deposits over a quarter as much after 200 to 1,900 s of it, on the shared steps, which lack any traps or routes that this cycle's add. That deposit may then still be changing, by tenfold or more. What one reactant deposits otherwise is named at about that share, and etching is a net loss of the metal. Such rates assume an endless supply of gas. Self-limited growth needn't be saturated, since the cycle may clear the residues that stop a reactant by itself. A window is where growth is self-limited, the metal's share of the deposit is within 9 at.% of the film's, the precursor doesn't go on depositing with its residues, and no foreign solid is named. One is named only if it's favoured at the end of every dose (in unlimited growth, of the precursor's), among the elements and the incomplete set of compounds, nearly all binary, that were calculated. The face also has to hold over one atom a nm² of each of its foreign elements, even if only in whole ligands, so a solid may be favoured within a window too. Of several, the one that gains most for each of its atoms is named, though another may be more stable. All four functionals put every checked deposition from a halide, a carbonyl or RuO4 too far uphill, by about half of its enthalpy's mean size, so a lack of growth, or etching, may be false even where they agree.", "doubt": "Any metal from the precursor by itself grows at this compound face's rates, though it would soon cover the face, so such growth may be false. The precursor's carbon has no sink in the model's main runs, so any that stays shuts the face, and limits the growth by assumption. A lack of deposition by the precursor alone, or a window's upper end, is therefore no sign that it's stable. In the other limit, if its carbon can also become graphite with no barrier, which may be too easy, the precursor alone first goes on depositing at 425 °C in rev-vdW-DF2. Only bare C atoms and chains become graphite, so any other fragments can jam the face, and delay that by over 100 K. No calculated solid limits how fast AlH3 can leave, so that volatility is assumed.", "rev-vdW-DF2": {"outcomes": {"50 to 150 °C": "no growth of RuAl, with solid C favoured", "175 to 200 °C": "no growth of RuAl, with solid Al2O3 favoured", "225 °C": "no growth of RuAl, with solid Al2O3 favoured; the co-reactant by itself, from the clean face, goes on depositing its own metal", "250 to 375 °C": "the cycles deposit an excess of the co-reactant's metal, with solid Al2O3 favoured; the co-reactant by itself, from the clean face, goes on depositing its own metal", "400 to 550 °C": "unlimited growth, off the film's composition, with solid Al2O3 favoured; the co-reactant by itself, from the clean face, goes on depositing its own metal", "575 to 650 °C": "unlimited growth, off the film's composition, with solid C favoured; the co-reactant by itself, from the clean face, goes on depositing its own metal"}, "°C": [100, 150, 200, 250, 300, 350, 400], "Ru in a cycle": [0, 0, 0, 0, 0, 0.0087, 0.17], "Al in a cycle": [0, 0, 220, 1800], "Ru from the precursor alone, with no sink for its carbon": [0, 0, 0, 0, 0, 0, 0.054], "Ru from the precursor alone, if its residues can form solids, and its carbon graphite, with no barrier": [0, 0, 0, 0, 0, 0, 0.054], "atoms from AlH(CH3)2 alone, in one dose after a long exposure of the clean face": [0, 0, 0.12, 2.1, 27, 250, 2000], "still_changing_in_the_last_cycle": "200 °C", "C left in broken ligands by its first dose": [0]}, "r²SCAN+rVV10": {"outcomes": {"50 to 225 °C": "no growth of RuAl, with solid C favoured", "250 to 275 °C": "no growth of RuAl, with solid Al2O3 favoured; the co-reactant by itself, from the clean face, goes on depositing its own metal", "300 to 400 °C": "the cycles deposit an excess of the co-reactant's metal, with solid Al2O3 favoured; the co-reactant by itself, from the clean face, goes on depositing its own metal", "425 to 450 °C": "the cycles deposit an excess of the co-reactant's metal, with solid C favoured; the co-reactant by itself, from the clean face, goes on depositing its own metal", "475 to 650 °C": "unlimited growth, off the film's composition, with solid Al2O3 favoured; the co-reactant by itself, from the clean face, goes on depositing its own metal"}, "°C": [100, 150, 200, 250, 300, 350, 400], "Ru in a cycle": [0, 0, 0, 0, 0, 0, 0.0051], "Al in a cycle": [0, 0, 0, 0.057, 1.8, 20, 140], "Ru from the precursor alone, with no sink for its carbon": [0, 0, 0, 0, 0, 0, 0], "Ru from the precursor alone, if its residues can form solids, and its carbon graphite, with no barrier": [0, 0, 0, 0, 0, 0, 0], "atoms from AlH(CH3)2 alone, in one dose after a long exposure of the clean face": [0, 0, 0, 0.22, 2.2, 20, 140], "still_changing_in_the_last_cycle": "250 °C", "C left in broken ligands by its first dose": [0, 0]}, "optB88-vdW": {"outcomes": {"50 to 175 °C": "no growth of RuAl, with solid C favoured", "200 to 250 °C": "no growth of RuAl, with solid Al2O3 favoured", "275 to 375 °C": "the cycles deposit an excess of the co-reactant's metal, with solid Al2O3 favoured; the co-reactant by itself, from the clean face, goes on depositing its own metal", "400 to 525 °C": "unlimited growth, off the film's composition, with solid Al2O3 favoured; the co-reactant by itself, from the clean face, goes on depositing its own metal", "550 to 575 °C": "unlimited growth, off the film's composition, with solid Al2O3 favoured; a dose converts or removes nearly all of the main solid within reach, so the amounts may depend on that assumed depth; the co-reactant by itself, from the clean face, goes on depositing its own metal", "600 to 650 °C": "unlimited growth, off the film's composition, with solid C favoured; the co-reactant by itself, from the clean face, goes on depositing its own metal"}, "°C": [100, 150, 200, 250, 300, 350, 400], "Ru in a cycle": [0, 0, 0, 0, 0, 0.011], "Al in a cycle": [0, 0, 0.052, 27, 200], "Ru from the precursor alone, with no sink for its carbon": [0, 0, 0, 0, 0, 0, 0.065], "Ru from the precursor alone, if its residues can form solids, and its carbon graphite, with no barrier": [0, 0, 0, 0, 0, 0, 0.065], "atoms from AlH(CH3)2 alone, in one dose after a long exposure of the clean face": [0, 0, 0.017, 0.13, 3.6, 28, 200], "still_changing_in_the_last_cycle": "200 to 225 °C", "C left in broken ligands by its first dose": [0], "at_250_°C_where_the_cycles_give_no_growth": {"most_limiting_step": "Ru(CO)2* → Ru(CO)* + CO*, in the dose and purge of AlH(CH3)2. Its barrier on the bare face is 1.98 eV. Made ten times faster both ways, it raises the growth a few cycles later from 2.6e-08 to 4.2e-08, the most of 1 tried that pile up no residue. Over the last 20 of 200 more cycles the mean growth is 4.9e-07 with that haste, and 7e-08 without."}}, "RPBE": {"°C": [100, 150, 200, 250, 300, 350, 400], "Ru in a cycle": [0, 0, 0, 0, 0, 0, 0], "Al in a cycle": [0, 0.024, 0.22, 1.5, 6.5, 62, 430], "Ru from the precursor alone, with no sink for its carbon": [0, 0, 0, 0, 0, 0, 0], "Ru from the precursor alone, if its residues can form solids, and its carbon graphite, with no barrier": [0, 0, 0, 0, 0, 0, 0], "atoms from AlH(CH3)2 alone, in one dose after a long exposure of the clean face": [0, 0, 0.096, 6.5, 62, 430], "still_changing_in_the_last_cycle": "175 °C", "C left in broken ligands by its first dose": [0, 0, 0, 0, 0, 0, 0]}, "rev-vdW-DF2, if every adsorbate crowds every other": {"50 to 175 °C": "no growth of RuAl, with solid C favoured", "200 to 225 °C": "no growth of RuAl, with solid Al2O3 favoured", "250 to 275 °C": "no growth of RuAl, with solid Al2O3 favoured; the co-reactant by itself, from the clean face, goes on depositing its own metal", "300 to 350 °C": "the cycles deposit an excess of the co-reactant's metal, with solid Al2O3 favoured; the co-reactant by itself, from the clean face, goes on depositing its own metal", "375 to 400 °C": "the cycles deposit an excess of the co-reactant's metal, with solid C favoured; the co-reactant by itself, from the clean face, goes on depositing its own metal", "425 to 575 °C": "unlimited growth, off the film's composition, with solid Al2O3 favoured; the co-reactant by itself, from the clean face, goes on depositing its own metal", "600 to 650 °C": "unlimited growth, off the film's composition, with solid C favoured; the co-reactant by itself, from the clean face, goes on depositing its own metal"}}, "one_simulated_cycle": {"about": "Cycle 69 of rev-vdW-DF2's simulation at 400 °C, on each nm². Only the largest amounts are given.", "doses": [{"dose": "Ru(chd)(CO)3", "gases_given_off_less_taken_up": {"CO(g)": 0.28, "Ru(chd)(CO)3(g)": -0.17, "C6H6(g)": 0.12, "H2(g)": 0.12, "chd(g)": 0.051}, "left_after_its_purge": {"Al*": 8.5, "Ru(CO)2*": 2.8, "Ru(CO)*": 1.3}, "change_in_solids": {"Al(s)": -0.22, "RuAl6(s)": 0.036}}, {"dose": "AlH(CH3)2", "gases_given_off_less_taken_up": {"AlH(CH3)2(g)": -14000, "Al(CH3)3(g)": 8200, "AlH2(CH3)(g)": 4800, "H2(g)": 2600, "[AlH(CH3)2]2(g)": -270, "CH3(g)": 100, "CH4(g)": 42}, "left_after_its_purge": {"Al*": 8.6, "Ru(CO)2*": 2.6, "Ru(CO)*": 1.3}, "change_in_solids": {"Al(s)": 1800, "RuAl6(s)": 0.062}}]}, "simulated_window_up_to_400_°C": {"rev-vdW-DF2": "none", "r²SCAN+rVV10": "none", "optB88-vdW": "none", "RPBE": "none", "agreement": "No functional has one.", "rev-vdW-DF2, if every adsorbate crowds every other": "none"}}